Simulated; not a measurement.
{"formula": "Dy2Tc2O7", "space_group": "Fd-3m", "property": "refractive index and optical absorption", "method": {"name": "r²SCAN by independent particles, moved to HSE06's gap, without excitons, local fields, phonons or spin–orbit coupling", "program": "our DFT code", "known_error": "We have no test on magnets or with 4f electrons held in the core, and in our tests on 54 other crystals with direct gaps over 1.2 eV, it missed the refractive index measured below the gap by 3% on average."}, "notes": ["The onsets share the error of HSE06's gap. In our one test on a magnet of a 4d or 5d metal HSE06's gap was about 2 eV wider than the measured one, and in 44 magnetic insulators of 3d metals it missed by 0.7 eV on average.", "The remaining notes are on the crystal's structure and ground state.", "Dy is calculated as trivalent, with its 4f electrons held in the core, so their moment and levels are left out. Its PAW file is pslibrary's, regenerated with an added f projector that was set by agreement with VASP.", "r²SCAN can choose the wrong magnetic order, or give one to a crystal that really has none."], "caution": "Some of these results are doubtful; see the notes after them.", "structure": {"origin_choice": 2, "cell": {"a": 10.21}, "sites": [["Dy", "16c", 0, 0, 0], ["Tc", "16d", 0.5, 0.5, 0.5], ["O", "8a", 0.125, 0.125, 0.125], ["O", "48f", 0.4132, 0.125, 0.125]], "relaxed_in": "r²SCAN", "starting_structure": "a calculated one from the Materials Project"}, "values": {"refractive_index_at_long_wavelengths": 2.28, "electronic_permittivity": 5.2, "refractive_index_at_589_nm": 2.38, "abbe_number": 14, "onset_of_direct_absorption_at_1_per_μm_eV": 3.04, "onset_above_band_gap_eV": 0.17, "onset_of_direct_absorption_at_10_per_μm_eV": 3.4, "direct_absorption_at_589_nm_per_μm": 0, "efficiency_of_an_ideal_solar_cell_0.5_μm_thick_by_direct_absorption_percent": 4.1}, "ground_state": {"method": "r²SCAN", "program": "our DFT code", "energy_above_hull_meV_per_atom": 0, "magnetic_order_without_4f_moments": "antiferromagnetic"}, "notes_on_the_results": {"notes": ["Every transition is moved up by 1.38 eV, which makes the least direct gap 2.90 eV, as in HSE06. The band gap in HSE06 is 2.87 eV, and without phonons nothing is absorbed between the two.", "The transition across r²SCAN's least direct gap is weak: its Kane energy 2|p|²/m is 0.02 eV, as a mean over polarisations. No transition at that point up to 3.0 eV higher has a mean Kane energy of 1 eV.", "The polarisations' onsets lie close together: their spread, from where one reaches 1 per μm to where all do, is 0.02 eV.", "Up to 10 eV, the mean ε₂, smoothed, has peaks of 3.9 at 4.0 eV, 4.8 at 6.3 eV and 6.7 at 8.7 eV.", "Sunlight (AM1.5G) offers 2.6 mA/cm² above the band gap of 2.87 eV, of which a film 500 nm thick on a mirror, with no reflection at its front, absorbs 1.8. With only the radiative loss of a perfect absorber with that gap, a film's efficiency would be 4.1%.", "In a magnet one shift for all transitions is crude, and those within an ion's own shell, which colour many such crystals, are missing. Its magnetic order, with its orbitals, has less symmetry than the given structure, and so adds to any difference between polarisations. Domains, or warmth, would average that part out. The 4f electrons of Dy are held in the core, so every transition from or to them is missing, and the real crystal can absorb light below these onsets.", "The order of its spins splits polarisations that the given structure makes alike, so the spread of the onsets is unsure, and the birefringence may owe something to that order.", "The remaining notes are on the crystal's structure and ground state.", "In its magnetic order, a distortion shifts atoms by up to 0.01 Å, which is averaged out in the structure that is given.", "Without a U, the gap in r²SCAN of a compound with moments on an open d shell can be several times too narrow."]}, "run_times": {"this_property": ["Our DFT code, HSE06 single point with band energies (44 atoms, 18 k-points, bands at 4 k-points, spin-polarised): 10 min on 32 vCPUs (AMD EPYC).", "Our DFT code, r²SCAN single point with independent-particle optics, 2 runs (44 atoms, 72 k-points, spin-polarised): 2.2 min (1 k-point for the optics, 140 empty bands) and 48 min (200 empty bands) on 16 vCPUs (AMD EPYC).", "Together these used 19 vCPU-hours."]}}